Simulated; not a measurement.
{"formula": "La5Rh2Ga5", "space_group": "C2/m", "property": "plasma frequency and Fermi velocity", "method": {"name": "r²SCAN", "program": "The DFT code and BoltzTraP2 26.3.1", "known_error": "In our tests on 28 metals, its plasma frequencies missed the measured ones by 13% in the median and were mostly too high, most of all in the magnets Fe and FeSn, at 1.7 and 2.6 times the measured."}, "notes": ["BoltzTraP2 interpolated the bands from 4212 irreducible k-points. The sums over the Fermi surface are at 300 K, without spin–orbit coupling. The plasma frequency is Drude's, unscreened. All electrons are taken to have one mean free path λ, which isn't calculated. Correlations that make electrons heavier are left out."], "values": {"plasma_frequency_eV": 2.44, "rms_fermi_velocity_1e5_m_per_s": 2.63, "resistivity_times_mean_free_path_1e-16_ohm_m2": 23.7, "lowest_plasma_frequency_eV": 2.2, "highest_plasma_frequency_eV": 2.58, "resistivity_times_mean_free_path_along_best_axis_1e-16_ohm_m2": 20.9, "resistivity_times_mean_free_path_along_worst_axis_1e-16_ohm_m2": 29.9}, "structure": {"cell": {"a": 15.32, "b": 4.647, "c": 11.196, "beta": 131.65}, "sites": [["La", "2a", 0, 0, 0], ["La", "4i", 0.1274, 0, 0.4387], ["La", "4i", 0.1853, 0, 0.8332], ["Rh", "4i", 0.3307, 0, 0.726], ["Ga", "2d", 0, 0.5, 0.5], ["Ga", "4i", 0.2614, 0, 0.2929], ["Ga", "4i", 0.4636, 0, 0.1758]], "relaxed_in": "r²SCAN", "starting_structure": "a calculated one from the Alexandria database"}, "ground_state": {"method": "r²SCAN", "program": "dft", "energy_above_hull_meV_per_atom": 104, "magnetic_order": "none"}, "notes_on_the_results": {"notes": ["The plasma frequency is 2.58 eV along b, 2.52 at 8° from c and 2.20 at 8° from the normal to the bc plane, with a root mean square of 2.44. On their own k-mesh, these sums have 0.82 states per eV and atom at the Fermi level.", "The resistivity times λ is 20.9 × 10⁻¹⁶ Ω m² along b, 21.9 at 5° from c and 29.9 at 5° from the normal to the bc plane, with a harmonic mean of 23.7."]}, "run_times": {"this_property": ["r²SCAN single point with band energies, 11 runs (12 atoms, 160 k-points): from 21 s (bands at 320 k-points) to 2.6 min (bands at 1,453 k-points) on 16 vCPUs, summing to 12 min.", "BoltzTraP2, band interpolation and Boltzmann transport, 4 runs (12 atoms, 8 bands): from 3 s (86 irreducible k-points) to 11 s (1,453 irreducible k-points) on 4 vCPUs (AMD EPYC), summing to 22 s.", "BoltzTraP2, band interpolation and Boltzmann transport (12 atoms, 8 bands, 4,212 irreducible k-points): 50 s on 32 vCPUs (AMD EPYC).", "Together these used 3.7 vCPU-hours."]}}